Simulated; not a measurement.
{"formula": "Ba2PdAu4Sn3", "space_group": "P-4m2", "property": "relaxed structure and formation energy", "method": {"name": "r²SCAN", "program": "dft", "known_error": "On alloys and other crystals with few anions or none in our tests, it missed measured formation enthalpies by 0.05 eV per atom and volumes by 1.5% on average. Its competing phases and elements may have used any of our builds. Put on one zero, their energies agreed within 0.13 meV per atom in nine of ten, but about one magnetic run in fifty ended in another state."}, "notes": ["A learned potential took the relaxation's first steps, and DFT finished it. No distortion of lower symmetry was looked for, except any that an order of spins or orbitals brings, so the crystal may be unstable against one.", "The values with spin–orbit coupling rest on a further run, with no atom moved. All the others leave it out.", "The hull is built from a list of measured and predicted phases of these elements, in the same method. Most of those were relaxed by a learned potential and then loosely by DFT, which in a few left the potential's cell as it was.", "In our tests the cohesive energies of 22 transition metals missed by 0.4 eV per atom on average, and a compound carries its elements' errors in proportion.", "The states at the Fermi level are averaged over about 0.1 eV.", "A label such as Au1 counts that element's sites, in the structure's order.", "The formation energy is relative to bcc Ba, fcc Pd (ferromagnetic in r²SCAN, unlike the real metal; the moments lower that metal by about 10 meV per Pd atom), fcc Au and grey Sn.", "Our list of phases has no other structure of this formula, so none was compared.", "r²SCAN puts grey tin, the reference for Sn, about 0.1 eV per atom too far below white tin, the metal (against the real difference in Mehl et al., arXiv:2010.07168). So a metal's formation energy can be about 0.1 eV too high for each Sn atom, as our fit to measured intermetallics also finds, with a wide scatter. That changes its energy above the hull only where elemental Sn is a competing phase."], "structure": {"cell": {"a": 4.8, "c": 11.004}, "sites": [["Ba", "2g", 0, 0.5, 0.2429], ["Pd", "1a", 0, 0, 0], ["Au", "1c", 0.5, 0.5, 0.5], ["Au", "1d", 0, 0, 0.5], ["Au", "2g", 0, 0.5, 0.8743], ["Sn", "1b", 0.5, 0.5, 0], ["Sn", "2g", 0, 0.5, 0.6261]], "relaxed_in": "r²SCAN", "before_relaxation": {"source": "a calculated one from the Alexandria database", "space_group": "P-4m2", "cell": {"a": 4.836, "c": 11.141}, "sites": [["Ba", "2g", 0, 0.5, 0.2431], ["Pd", "1a", 0, 0, 0], ["Au", "1c", 0.5, 0.5, 0.5], ["Au", "1d", 0, 0, 0.5], ["Au", "2g", 0, 0.5, 0.8722], ["Sn", "1b", 0.5, 0.5, 0], ["Sn", "2g", 0, 0.5, 0.6255]]}}, "values": {"formation_energy_eV_per_atom": -0.6, "energy_above_hull_meV_per_atom": 66, "cohesive_energy_eV_per_atom": 3.76, "band_gap_eV": 0.0, "states_at_fermi_level_per_eV_per_atom": 0.48, "unenhanced_sommerfeld_coefficient_mJ_per_K2_per_mol_of_atoms": 1.13, "density_g_per_cm3": 9.99, "volume_Å3_per_atom": 25.36, "magnetic_order": "none", "formation_energy_with_spin_orbit_eV_per_atom": -0.606, "band_gap_with_spin_orbit_eV": 0.0, "states_at_fermi_level_with_spin_orbit_per_eV_per_atom": 0.48, "dimensions_of_bonding": 3, "is_polar": false, "nearest_neighbours_Å": {"Au–Sn": 2.73, "Pd–Au": 2.77, "Ba–Pd": 3.59}, "neighbours": {"Ba": "2 Pd at 3.59 Å, 6 Sn (2 at 3.59 and 4 at 3.69 Å) and 8 Au (4 at 3.63 and 4 at 3.71 Å) [1 more Sn at 4.22 Å]", "Pd": "4 Au at 2.77 Å, 4 Sn at 3.39 Å and 4 Ba at 3.59 Å", "Au1 and Au2": "4 Sn at 2.77 Å, 4 Au at 3.39 Å and 4 Ba at 3.71 Å", "Au3": "3 Sn (1 at 2.73 and 2 at 2.77 Å), 2 Pd at 2.77 Å and 4 Ba at 3.63 Å", "Sn1": "4 Au at 2.77 Å, 4 Pd at 3.39 Å and 4 Ba at 3.59 Å", "Sn2": "5 Au (1 at 2.73 and 4 at 2.77 Å) and 4 Ba at 3.69 Å [1 more Ba at 4.22 Å]"}, "lowest_mixture_of_other_formulas": [{"formula": "BaAu2Sn2", "space_group": "P4/nmm", "share_of_atoms": 0.5, "formation_energy_eV_per_atom": -0.641}, {"formula": "BaAu2", "space_group": "P6/mmm", "share_of_atoms": 0.3, "formation_energy_eV_per_atom": -0.816, "structure_is_from": "the Materials Project"}, {"formula": "PdSn", "space_group": "Pnma", "share_of_atoms": 0.2, "formation_energy_eV_per_atom": -0.503, "structure_is_from": "the Materials Project"}], "energy_above_that_mixture_meV_per_atom": 66}, "notes_on_the_results": {"notes": ["No lower state came from starting with parallel spins."]}, "run_times": {"relaxation_and_ground_state": ["The learned potential PET-MAD, first guess at the structure, which DFT may not use (10 atoms): 10 s on 4 vCPUs (Intel Xeon).", "r²SCAN single point, 5 runs (10 atoms): from 19 s (128 k-points, light settings) to 48 s (384 k-points) on 4 vCPUs (Intel Xeon), summing to 2.6 min.", "r²SCAN relaxation (10 atoms, 144 k-points, 5 steps): 55 s on 4 vCPUs (Intel Xeon).", "r²SCAN single point with band energies (10 atoms, 192 k-points, bands at 101 k-points): 38 s on 16 vCPUs (Intel Xeon).", "r²SCAN single point with density of states (10 atoms, 72 k-points, 576-point k-mesh for the density of states): 49 s on 4 vCPUs (Intel Xeon).", "r²SCAN+SOC single point with density of states (10 atoms, 72 k-points, 576-point k-mesh for the density of states): 62 s on 16 vCPUs (Intel Xeon).", "Together these used 45 vCPU-minutes."]}}